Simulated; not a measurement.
{"formula": "CsNaTe", "space_group": "P4/nmm", "property": "point defect", "of": {"defect": "Cs on Na's site"}, "method": {"name": "r²SCAN+rVV10 supercell at one k-point, searched from several starting structures in PBEsol, corrected for its size, and set against HSE06's band edges", "program": "VASP 6.6.1, with our DFT code for the band edges and the permittivity, and pydefect 0.10.1 for the correction", "known_error": "This sort of defect wasn't checked systematically, but donors' levels deeper than 0.1 eV were 0.4 eV from measured ones on average, and anion vacancies' 0.6 eV, and localised holes were up to 0.8 eV too deep; formation energies were 0.5 eV off for Schottky and Frenkel pairs, nearly all in halides, and a like calculation of neutral oxygen vacancies was 0.8 eV off."}, "notes": ["Charges from +2 to −2 were calculated, in a supercell of 48 atoms whose images lie 13.6 Å apart. There, at one mean-value k-point, away from Γ, VASP relaxed 17 defect structures with PBEsol, and then, with r²SCAN+rVV10, the best at each charge that the defect held. A relaxation stops, often at its first step in the second functional, once it is predicted to gain under 4 meV more in the first or 8 meV in the second, and that gain is counted. One that runs out of steps may have up to 50 meV left. The size correction (after Kumagai and Oba) uses a static permittivity of 7.3 to 7.6 by axis.", "An electron that might trap itself beside it wasn't sought. Only the nearest neighbours are listed, so longer bonds may be left out. HSE06 often makes so wide a gap too narrow, by a few tenths of an eV or, in the widest, by over 2 eV, so levels may lie further from one edge or both than is given, and one just inside the true gap may be missed. The edges' error also passes into the formation energies of charged states, and of those with a shallow or localised carrier.", "The remaining notes are on the crystal's structure and ground state.", "The gap in r²SCAN+rVV10 is typically 20 to 30% too narrow, by our tests.", "With spin–orbit coupling a gap in r²SCAN+rVV10 is usually too narrow, so it needn't be nearer the real one than the gap without."], "caution": "Some of these results are doubtful; see the notes after them.", "structure": {"origin_choice": 2, "cell": {"a": 5.278, "c": 8.508}, "sites": [["Cs", "2c", 0.25, 0.25, 0.3449], ["Na", "2a", 0.75, 0.25, 0], ["Te", "2c", 0.25, 0.25, 0.7998]], "relaxed_in": "r²SCAN+rVV10", "starting_structure": "a calculated one from the Materials Project"}, "values": {"host_band_gap_eV": 2.9, "stable_charges": [1, 0], "transition_levels": [{"charges": "+1/0", "above_valence_band_eV": 0.18, "below_conduction_band_eV": 2.72, "kind": "hole localised at the defect"}], "formation_energy_with_fermi_level_at_valence_band_top_eV": {"+1": 0.66, "0": 0.84}, "formation_energy_with_fermi_level_in_mid_gap_eV": 0.84, "growth_for_these_energies": {"favours_the_defect": "most", "chemical_potentials_from_elements_at_0_K_eV": {"Cs": -1.56, "Na": -1.52}, "in_equilibrium_with": ["solid Cs₂Te from the Materials Project"]}, "opposite_growth": {"chemical_potentials_from_elements_at_0_K_eV": {"Cs": -0.41, "Na": 0.0}, "in_equilibrium_with": ["solid Cs₂Na₁₂Te₇ from Alexandria"], "adds_to_formation_energy_eV": 0.37}, "unpaired_electrons": {"+1": 1, "0": 0}, "capture_of_a_carrier": {"charge_before": 1, "captures": "electron", "zero_phonon_line_eV": 2.72, "relaxation_energy_eV": 0.46, "mean_phonon_energy_meV": 12, "huang_rhys_factor": 39.6, "classical_barrier_to_nonradiative_capture_eV": 2.78, "emission_peak_if_radiative_eV": 2.26, "emission_width_at_300_K_eV": 0.37}}, "ground_state": {"method": "r²SCAN+rVV10", "program": "our DFT code", "energy_above_hull_meV_per_atom": 0, "magnetic_order": "none"}, "notes_on_the_results": {"notes": ["Aligned by the mean electrostatic potential, HSE06's valence-band top lies 0.28 eV below r²SCAN+rVV10's, and its conduction-band bottom 0.02 eV above r²SCAN+rVV10's, whose gap is 2.59 eV with the supercell's settings. These values leave out spin–orbit coupling, which narrows the ground state's gap by 0.25 eV. Unless it is said below, a deep level stays put while those edges move, so its depth changes by that edge's shift.", "At the level (+1/0) the hole is localised on a pair of Te that were 5.03 Å apart. Its energy is taken from the orbital that it empties, in the distorted cell with that orbital filled, since r²SCAN would spread it out, and moves with the valence-band top from r²SCAN to HSE06.", "At a charge of 0, it has 4 Te at 3.49 Å, 4 Na at 3.77 Å and 4 Cs at 4.01 Å, where Na had 4 Te at 3.14 Å, 4 Na at 3.73 Å and 4 Cs at 3.95 Å. At a charge of +1 the defect has the localised hole. It is shared by two Te, which close from 5.03 to 4.51 Å and hold 53% and 29% of its orbital.", "At a charge of +1 the defect can capture an electron from the conduction-band bottom, which frees 2.72 eV. The atoms then move, by 7.9 amu^½ Å in mass-weighted distance, and give 0.46 eV to phonons, so the emission peaks at 2.26 eV. Of that relaxation, 0.16 eV is the correction for the cell's size, mostly for the ions' polarisation beyond it. The motion and its forces are only those within the cell. By the forces that set off that motion, the phonons' mean energy is 12 meV, and so the Huang–Rhys factor is 40. That makes the band 0.17 eV wide at half its height in the cold, and 0.37 eV at 300 K. The two states' parabolas cross 2.8 eV up, which is the classical barrier to capture without light. Any error in HSE06's gap passes into these energies. Stiff modes rule the phonons' mean energy, so the Huang–Rhys factor is a lower bound. In our tests in GaN, this method's emission peaks were 0.15 to 0.9 eV too low.", "With the Fermi level at the valence-band top, the formation energy is 2.60 eV at a charge of +2. By these runs that charge is never stable, and in a larger cell the defect may not keep it.", "The remaining notes are on the crystal's structure and ground state.", "Learned potentials relaxed some other structures of this formula and put them higher, and DFT didn't calculate them, so one may still be lower."]}, "run_times": {"this_property": ["Our DFT code, r²SCAN single point, 2 runs (6 atoms): 7 s (36 k-points) and 8 s (150 k-points) on 4 vCPUs (AMD EPYC).", "Our DFT code, r²SCAN single point with band energies, 2 runs (6 atoms, 36 k-points): 8 s (bands at 12 k-points) and 12 s (bands at 46 k-points) on 4 vCPUs (AMD EPYC).", "Our DFT code, HSE06 single point with band energies (6 atoms, 75 k-points, bands at 2 k-points): 43 s on 16 vCPUs (Intel Xeon).", "Our DFT code, r²SCAN single point with band energies (6 atoms, 72 k-points, bands at 4 k-points): 13 s on 4 vCPUs (Intel Xeon).", "Our DFT code, r²SCAN DFPT Γ-point phonons, permittivity and Born charges with their ground state (6 atoms, 64 k-points, further k-points of its own for the field's response): 15 s on 16 vCPUs (AMD EPYC).", "pydefect, finite-size charge corrections, 16 runs: 2 to 4 s each on 4 vCPUs (Intel Xeon), summing to 43 s.", "Its runs, timed or not, include those on the perfect crystal, and any on an element, but not those behind its hull of competing phases."]}}